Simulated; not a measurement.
{"formula": "La3Mg7Ag2", "space_group": "R-3m", "property": "optical response and colour of a metal", "method": {"name": "r²SCAN", "program": "dft", "known_error": "In our tests on 21 metals, its reflectance near 633 nm missed the measured one by 4 percentage points in the median, but by 19 to 28 in copper, TiN and AuAl₂, and in an earlier test by 38 in VN."}, "notes": ["The spectrum is that of independent particles, without local fields or spin–orbit coupling. The free electrons' damping isn't calculated, but taken as 0.1 eV. The transitions between bands are smeared by 0.1 eV, and their lifetimes, which would smooth peaks and dips, are left out.", "A reflectance is a flat surface's at normal incidence, and the colour is that of its mirror reflection in daylight. They and ε are means over polarisations. The film is free-standing and has that mean ε, and the sunlight is AM1.5G. The sphere is far smaller than the wavelength, and a value for a range is a mean over photon energy.", "r²SCAN misplaces the f levels of La, so the transitions from or to them are unreliable.", "The lowest plasmon is taken as the first energy at which ε₁ rises through zero with an ε₂ under 2, or under 5 if that zero is sharp. The strongest peak of energy loss can lie far higher. Over 8 eV ε₁ often grazes zero, so the plasmon can be many eV wide, and another zero could have counted. Its energy hasn't been tested against measurement."], "values": {"unscreened_plasma_energy_of_free_electrons_eV": 3.31, "least_unscreened_plasma_energy_over_polarisations_eV": 3.18, "polarisation_of_plasmon_and_onset": "along c", "lowest_plasmon_eV": 9.77, "interband_onset_eV": null, "reflectance_percent": {"450 nm": 57, "550 nm": 66, "633 nm": 68, "650 nm": 68}, "permittivity_at_633_nm": {"ε1": -12, "ε2": 17}, "interband_ε2": {"0.5 eV": 102, "0.75 eV": 67, "1 eV": 42, "1.25 eV": 23, "1.5 eV": 21, "2 eV": 16, "3 eV": 8.1, "5 eV": 4.8}, "plasmonic_quality_−ε1/ε2_at_633_nm": 0.72, "colour_CIELAB": {"L*": 85, "a*": -1, "b*": 7, "C*": 8}, "sunlight_absorbed_by_an_opaque_piece_percent": 32, "daylight_through_a_10_nm_film_percent": 30, "width_of_hyperbolic_range_eV": 0.0, "absorption_of_a_small_sphere_in_water_um2_per_um3": {"400 to 700 nm": 23, "700 to 1350 nm": 4.9}, "mean_interband_ε2_from_800_to_2500_nm": 47}, "structure": {"cell": {"a": 6.08, "c": 28.965}, "sites": [["La", "3a", 0, 0, 0], ["La", "6c", 0, 0, 0.1459], ["Mg", "3b", 0, 0, 0.5], ["Mg", "18h", 0.1659, 0.8341, 0.2561], ["Ag", "6c", 0, 0, 0.3339]], "relaxed_in": "r²SCAN", "starting_structure": "a calculated one from the Alexandria database"}, "ground_state": {"method": "r²SCAN", "program": "dft", "energy_above_hull_meV_per_atom": 36, "magnetic_order": "none"}, "notes_on_the_results": {"notes": ["The free electrons' plasma energy is 3.31 eV (3.2 across c and 3.5 along c). The plasmon is given for light polarised along c, where the crystal conducts best. With the transitions between bands, the lowest plasmon lies at 9.77 eV, where that polarisation's ε₁ rises through zero and ε₂, with the free electrons' part, is 0.50.", "For light polarised along c, the ε₂ of the transitions between bands is already over 1 at 0.3 eV, the lowest energy that is looked at, so no onset is given. A clear window, in which it stays under 1 just above the plasmon, is looked for only where the plasmon lies under 5 eV.", "The absorption of a small sphere of it in water has no strong, clear peak between 0.5 and 5 eV, but rises to 111 μm² per μm³ by 5 eV. The sphere's plasmon needs ε₁ near −3.5 and a small ε₂."]}, "run_times": {"this_property": ["r²SCAN single point with independent-particle optics (12 atoms, 196 k-points, 195 bands, k·p interpolation between the k-points): 87 s on 4 vCPUs (AMD EPYC)."]}}